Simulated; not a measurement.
{"formula": "Sr3Ac2UN6", "space_group": "C2/m", "property": "electric field gradients and quadrupole couplings", "method": {"name": "r²SCAN", "program": "dft", "known_error": "In our tests on 74 crystals, 83 quadrupole couplings of various elements lay typically 10% from the measured ones, and within 25% four times in five, though small ones can be far off."}, "notes": ["The gradients are for atoms at rest. Vzz is the tensor's principal value of largest size. A coupling is the size of eQVzz/h, for the isotope's tabulated quadrupole moment Q (Stone, IAEA, INDC(NDS)-0833, 2021). A site's number counts its element's sites in the structure's order. The gradients are calculated with harder PAW data than usual, which can change the gradients at elements other than U by about a tenth.", "Spin–orbit coupling is left out, which can move the gradients at and beside U. In our tests it moved some heavy elements' by next to nothing, and Bi's in Bi₂Se₃ by over half.", "The remaining notes are on the crystal's structure and ground state.", "In our tests against measurement, r²SCAN bound U₂N₃ too strongly, by 0.12 to 0.15 eV per atom, though it had UN's formation energy right.", "The gap in r²SCAN is typically 20 to 30% too narrow, by our tests.", "With spin–orbit coupling a gap in r²SCAN is usually too narrow, so it needn't be nearer the real one than the gap without."], "caution": "Some of these results are doubtful; see the notes after them.", "structure": {"cell": {"a": 6.514, "b": 11.351, "c": 6.429, "beta": 109.68}, "sites": [["Sr", "2a", 0, 0, 0], ["Sr", "4g", 0, 0.3437, 0], ["Ac", "4h", 0, 0.1674, 0.5], ["U", "2d", 0, 0.5, 0.5], ["N", "4i", 0.2802, 0, 0.7098], ["N", "8j", 0.2118, 0.3586, 0.7114]], "relaxed_in": "r²SCAN", "starting_structure": "a calculated one from the Alexandria database"}, "values": {"sites": {"Sr1": {"Vzz_1e21_V_per_m2": -12.0, "asymmetry": 0.82, "isotope": "87Sr", "quadrupole_coupling_size_MHz": 88.5, "highest_NQR_line_MHz": 13.9}, "Sr2": {"Vzz_1e21_V_per_m2": -8.76, "asymmetry": 0.11, "isotope": "87Sr", "quadrupole_coupling_size_MHz": 64.6, "highest_NQR_line_MHz": 10.8}, "Ac": {"Vzz_1e21_V_per_m2": 39.1, "asymmetry": 0.19}, "U": {"Vzz_1e21_V_per_m2": 4.8, "asymmetry": 0.58, "Vzz_axis": "at 57° to its shortest bond (to N)"}, "N1": {"Vzz_1e21_V_per_m2": 1.13, "asymmetry": 0.68, "isotope": "14N", "quadrupole_coupling_size_MHz": 0.557, "highest_NQR_line_MHz": 0.513}, "N2": {"Vzz_1e21_V_per_m2": 1.45, "asymmetry": 0.39, "isotope": "14N", "quadrupole_coupling_size_MHz": 0.718, "highest_NQR_line_MHz": 0.608}}}, "ground_state": {"method": "r²SCAN", "program": "dft", "energy_above_hull_meV_per_atom": 0, "magnetic_order": "none"}, "notes_on_the_results": {"notes": ["Where the asymmetry is near 1, Vzz's sign and axis say little."]}, "run_times": {"this_property": ["r²SCAN single point with electric field gradients (12 atoms, 192 k-points, 800 eV cutoff): 2.1 min on 4 vCPUs (Intel Xeon)."]}}